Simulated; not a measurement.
{"formula": "Mg3Zn8In", "space_group": "P3m1", "property": "orbital make-up of the electronic states", "method": {"name": "r²SCAN, with Löwdin's projections of the states", "program": "our DFT code", "known_error": "In our tests on 61 crystals, our DFT code and VASP agreed within 0.05 eV on a centre and 1 point on a share nine times in ten, but another choice of orbitals often changes a share by 10 to 60% of itself, and typically moves a centre by 0.1 eV, or by 0.3 for an early metal's d and 0.7 for a metal's p."}, "notes": ["Our DFT code projects the states on free atoms' orbitals, made orthogonal by Löwdin's method, and our own script averages over energy, so counts and shares are approximate.", "A shell's centre is the mean energy of the middle 80% of its filled states, over all its element's atoms, and its marks are the means around their 10% and 90% points. Its count includes its share of the bonds, so a formally empty shell has one too.", "In our tests against measurement (in arXiv:1505.05245 and arXiv:2007.11150), r²SCAN put the d states of Zn and Cd 1.6 to 3.2 eV too high.", "Energies are from the Fermi level, and states are counted down to −17 eV. A shell may have gaps between its marks, so its centre is a mean and needn't be a level. Weight in a distant band can pull a mark far out, and the centre too.", "Densities of states are of both spins, and are converged to about 5%, except beside narrow peaks and in dips. Those at the Fermi level are averaged over about 0.1 eV, so beside a steep edge they take in its tail.", "These states are calculated without spin–orbit coupling, which would split In 5p."], "caution": "Some of these results are doubtful; see the notes after them.", "values": {"filled_shells": {"Zn 3d": {"electrons_per_atom": 10.0, "centre_eV": -7.99, "lower_mark_eV": -8.6, "upper_mark_eV": -7.5}, "In 5s": {"electrons_per_atom": 1.7, "centre_eV": -5.98, "lower_mark_eV": -9.3, "upper_mark_eV": -1.6}, "In 5p": {"electrons_per_atom": 3.4, "centre_eV": -3.86, "lower_mark_eV": -8.1, "upper_mark_eV": -1.1}}, "states_at_the_fermi_level_per_eV_per_atom": 0.26, "mean_states_per_eV_per_atom_in_ranges_from_the_fermi_level": {"−1.5 to 0 eV": 0.26, "−0.3 to 0 eV": 0.3, "0 to 0.3 eV": 0.26, "0 to 1.5 eV": 0.29}, "shares_at_the_fermi_level_percent": {"In 5p": 9, "In 5s": 5, "Zn 3d": 2, "the rest": 84}, "states_at_the_fermi_level_per_eV_per_atom_of_its_element": {"Zn 3d": 0.008, "In 5s": 0.15, "In 5p": 0.28}}, "structure": {"cell": {"a": 5.171, "c": 8.514}, "sites": [["Mg", "1a", 0, 0, 0], ["Mg", "1a", 0, 0, 0.3664], ["Mg", "1b", "1/3", "2/3", 0.4907], ["Zn", "1c", "2/3", "1/3", 0.4357], ["Zn", "1c", "2/3", "1/3", 0.9346], ["Zn", "3d", 0.4981, 0.5019, 0.1863], ["Zn", "3d", 0.8363, 0.1637, 0.6782], ["In", "1b", "1/3", "2/3", 0.8678]], "relaxed_in": "r²SCAN", "starting_structure": "a calculated one from the Alexandria database"}, "ground_state": {"method": "r²SCAN", "program": "our DFT code", "energy_above_hull_meV_per_atom": 29, "magnetic_order": "none"}, "notes_on_the_results": {"notes": ["Within 1.5 eV of the Fermi level the density of states, per eV and atom and averaged over about 0.1 eV, is highest (0.33) at +0.85 eV. Within 1.5 eV of the Fermi level it is lowest (0.21) at −1.15 eV.", "The rest of the states lies in shells that aren't named, such as most elements' outer s, or in no orbital, as between the atoms. At the Fermi level it is so large that the named shells are a poor description. Most metals' empty p shells aren't projected on, so their neighbours' counts and shares take in part of that weight."]}, "run_times": {"this_property": ["Our DFT code, r²SCAN single point with density of states (12 atoms, 256 k-points, 1,800-point k-mesh for the density of states): 31 s on 16 vCPUs (AMD EPYC)."]}}